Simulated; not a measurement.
{"formula": "Sr8In2Ga", "space_group": "C2/m", "property": "Bader charges", "method": {"name": "r²SCAN, with Bader's analysis of the density", "program": "our DFT code", "known_error": "In our tests on over 100 crystals, our DFT code's and VASP's mean charges of an element differed by 0.01 e in the median, and by about 0.3 e at most, in perchlorates, where our DFT code's match a calculation with all the electrons."}, "notes": ["Sites are numbered by element in the order of the structure's list, and are given only where an element's atoms differ by 0.05 e or more.", "A Bader charge is not an oxidation state: in a salt it's usually smaller, and in an alloy it also counts how the atoms share the space.", "Our own script averages the atoms' charges, and gives any maximum of the density on a bond between two like atoms of a non-metal or metalloid to those atoms.", "Electrons between the atoms, as in an electride, count as an atom's unless the density has a maximum there."], "caution": "The crystal's structure or ground state is in some doubt; see the notes after the results.", "structure": {"cell": {"a": 20.335, "b": 5.795, "c": 7.976, "beta": 109.42}, "sites": [["Sr", "4i", 0.096, 0, 0.4343], ["Sr", "4i", 0.1618, 0, 0.9564], ["Sr", "4i", 0.2938, 0, 0.6968], ["Sr", "4i", 0.4734, 0, 0.2065], ["In", "4i", 0.3198, 0, 0.3004], ["Ga", "2a", 0, 0, 0]], "relaxed_in": "r²SCAN", "starting_structure": "a calculated one from the Alexandria database"}, "values": {"mean_charges_e": {"Sr": 1.1, "In": -2.91, "Ga": -2.98}, "charges_of_unlike_sites_e": {"Sr1": 1.02, "Sr2": 1.17, "Sr3": 1.09, "Sr4": 1.11}, "mean_basin_volumes_Å3": {"Sr": 28.0, "In": 73.7, "Ga": 71.9}}, "ground_state": {"method": "r²SCAN", "program": "our DFT code", "energy_above_hull_meV_per_atom": 4, "magnetic_order": "ferromagnetic", "kind_of_order_is_decided_in_this_method": false}, "notes_on_the_results": {"notes": ["The remaining notes are on the crystal's structure and ground state.", "The magnetic order is undecided, since the lowest states are too close to rank with confidence. DFT often gives a metal weak moments that the real one lacks, so this one's may not be real."]}, "run_times": {"this_property": ["Our DFT code, r²SCAN single point with Bader charges (11 atoms, 200 k-points, spin-polarised): 71 s on 16 vCPUs (AMD EPYC)."]}}